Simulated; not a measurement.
{"formula": "C6H4N2Se", "space_group": "P2_1/c", "property": "electric field gradients and quadrupole couplings", "method": {"name": "r²SCAN+rVV10", "program": "dft", "known_error": "In our tests on 74 crystals, 83 quadrupole couplings of various elements lay typically 10% from the measured ones, and within 25% four times in five, though small ones can be far off."}, "notes": ["The gradients are for atoms at rest. Vzz is the tensor's principal value of largest size. A coupling is the size of eQVzz/h, for the isotope's tabulated quadrupole moment Q (Stone, IAEA, INDC(NDS)-0833, 2021). A site's number counts its element's sites in the structure's order.", "Our tests had no ²H, and no ¹⁴N in a molecule. Where water or a CH₃, NH₃ or NH₄ group turns, a measured coupling is an average, and can be far smaller.", "The remaining notes are on the crystal's structure and ground state.", "In a crystal of molecules, the gap in r²SCAN+rVV10 was typically 35 to 45% narrower than by G₀W₀ in our tests."], "values": {"sites": {"C1": {"Vzz_1e21_V_per_m2": -2.83, "asymmetry": 0.12}, "C2": {"Vzz_1e21_V_per_m2": 2.81, "asymmetry": 0.66}, "C3": {"Vzz_1e21_V_per_m2": 3.68, "asymmetry": 0.16}, "C4": {"Vzz_1e21_V_per_m2": 3.04, "asymmetry": 0.72}, "C5": {"Vzz_1e21_V_per_m2": 2.99, "asymmetry": 0.09}, "C6": {"Vzz_1e21_V_per_m2": -3.18, "asymmetry": 0.03}, "H1": {"Vzz_1e21_V_per_m2": 2.8, "asymmetry": 0.03, "isotope": "2H", "quadrupole_coupling_size_MHz": 0.193, "highest_NQR_line_MHz": 0.146}, "H2": {"Vzz_1e21_V_per_m2": 2.69, "asymmetry": 0.1, "isotope": "2H", "quadrupole_coupling_size_MHz": 0.186, "highest_NQR_line_MHz": 0.144}, "H3": {"Vzz_1e21_V_per_m2": 2.77, "asymmetry": 0.08, "isotope": "2H", "quadrupole_coupling_size_MHz": 0.191, "highest_NQR_line_MHz": 0.147}, "H4": {"Vzz_1e21_V_per_m2": 2.88, "asymmetry": 0.05, "isotope": "2H", "quadrupole_coupling_size_MHz": 0.199, "highest_NQR_line_MHz": 0.152}, "N1": {"Vzz_1e21_V_per_m2": -8.69, "asymmetry": 0.29, "Vzz_axis": "at 60° to its shortest bond (to C)", "isotope": "14N", "quadrupole_coupling_size_MHz": 4.29, "highest_NQR_line_MHz": 3.53}, "N2": {"Vzz_1e21_V_per_m2": -7.71, "asymmetry": 0.47, "Vzz_axis": "towards a neighbouring C", "isotope": "14N", "quadrupole_coupling_size_MHz": 3.81, "highest_NQR_line_MHz": 3.31}, "Se": {"Vzz_1e21_V_per_m2": -64.1, "asymmetry": 0.7}}}, "structure": {"cell": {"a": 7.615, "b": 7.696, "c": 10.932, "beta": 108.26}, "sites": [["C", "4e", 0.0348, 0.1489, 0.2255], ["C", "4e", 0.0885, 0.2031, 0.1213], ["C", "4e", 0.1495, 0.6111, 0.2922], ["C", "4e", 0.2088, 0.6824, 0.5147], ["C", "4e", 0.2737, 0.6299, 0.4152], ["C", "4e", 0.3924, 0.0271, 0.3382], ["H", "4e", 0.1966, 0.5669, 0.2137], ["H", "4e", 0.2319, 0.2362, 0.134], ["H", "4e", 0.3026, 0.6967, 0.612], ["H", "4e", 0.4194, 0.6044, 0.4327], ["N", "4e", 0.0306, 0.718, 0.4969], ["N", "4e", 0.4874, 0.0385, 0.6889], ["Se", "4e", 0.2116, 0.1291, 0.3952]], "relaxed_in": "r²SCAN+rVV10", "starting_structure": "a measured one from the Crystallography Open Database"}, "ground_state": {"method": "r²SCAN+rVV10", "program": "dft", "energy_above_hull_meV_per_atom": 346, "magnetic_order": "none"}, "notes_on_the_results": {"notes": ["By Löwdin's projections, N1's p orbital along the axis of Vzz holds 1.59 electrons, and the two across it 1.15 each on average; N2's p orbital along the axis of Vzz holds 1.49 electrons, and the two across it 1.12 each on average. These counts move charge from anions to cations, so they compare only between sites with like neighbours, and to about 0.03 electron. In our tests such counts followed large changes of a gradient, but not always those of about 10%.", "The remaining notes are on the crystal's structure and ground state.", "Its volume ends 7% smaller than in the measured structure from which it began. The calculation leaves out thermal and zero-point expansion."]}, "run_times": {"this_property": ["r²SCAN+rVV10 single point with electric field gradients (52 atoms, 72 k-points): 14 s on 16 vCPUs (AMD EPYC).", "r²SCAN+rVV10 single point (52 atoms, 72 k-points): 52 s on 16 vCPUs (Intel Xeon).", "Together these used 18 vCPU-minutes."]}}